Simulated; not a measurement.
{"formula": "Ag3VF8", "space_group": "C222", "property": "orbital make-up of the electronic states", "method": {"name": "r²SCAN, with Löwdin's projections of the states", "program": "our DFT code", "known_error": "In our tests on 61 crystals, our DFT code and VASP agreed within 0.05 eV on a centre and 1 point on a share nine times in ten, but another choice of orbitals often changes a share by 10 to 60% of itself, and typically moves a centre by 0.1 eV, or by 0.3 for an early metal's d and 0.7 for a metal's p."}, "notes": ["Our DFT code projects the states on free atoms' orbitals, made orthogonal by Löwdin's method, and our own script averages over energy, so counts and shares are approximate.", "A shell's centre is the mean energy of the middle 80% of its filled states, over all its element's atoms, and its marks are the means around their 10% and 90% points. Its count includes its share of the bonds, so a formally empty shell has one too.", "What a shell has below the lowest energy that is counted, as in the 2s bands of N, O and F, is left out, so its count can be short.", "Energies are from the valence-band top, and states are counted down to −12 eV. A shell may have gaps between its marks, so its centre is a mean and needn't be a level. Weight in a distant band can pull a mark far out, and the centre too.", "The shares of the highest filled and the lowest empty state are means over any states that are degenerate with them. Those within 0.3 eV can differ, since a flatter band nearby can outweigh that state.", "The rest of the states lies in shells that aren't named, such as most elements' outer s, or in no orbital, as between the atoms. Most metals' empty p shells aren't projected on, so their neighbours' counts and shares take in part of that weight.", "The remaining notes are on the crystal's structure and ground state.", "r²SCAN can choose the wrong magnetic order, or give one to a crystal that really has none."], "caution": "The crystal's structure or ground state is in some doubt; see the notes after the results.", "structure": {"cell": {"a": 5.492, "b": 10.96, "c": 7.077}, "sites": [["Ag", "2a", 0, 0, 0], ["Ag", "4k", 0.25, 0.25, 0.7611], ["V", "2d", 0, 0, 0.5], ["F", "4g", 0, 0.1918, 0], ["F", "4h", 0, 0.1671, 0.5], ["F", "8l", 0.2275, 0.012, 0.682]], "relaxed_in": "r²SCAN", "starting_structure": "a calculated one from the Alexandria database"}, "values": {"filled_shells": {"Ag 4d": {"electrons_per_atom": 9.8, "centre_eV": -1.66, "lower_mark_eV": -3.5, "upper_mark_eV": -0.8}, "V 3d": {"electrons_per_atom": 2.7, "centre_eV": -6.01, "lower_mark_eV": -7.0, "upper_mark_eV": -0.6}, "F 2p": {"electrons_per_atom": 5.6, "centre_eV": -4.9, "lower_mark_eV": -6.7, "upper_mark_eV": -2.9}}, "shares_within_0.3_eV_of_the_valence_band_top_percent": {"Ag 4d": 59, "F 2p": 27, "V 3d": 11, "the rest": 4}, "shares_within_0.3_eV_of_the_conduction_band_bottom_percent": {"V 3d": 66, "F 2p": 23, "Ag 4d": 8, "the rest": 3}, "shares_of_the_highest_filled_state_percent": {"Ag 4d": 51, "F 2p": 28, "V 3d": 20, "the rest": 1}, "shares_of_the_lowest_empty_state_percent": {"V 3d": 74, "F 2p": 19, "Ag 4d": 1, "the rest": 6}}, "ground_state": {"method": "r²SCAN", "program": "our DFT code", "energy_above_hull_meV_per_atom": 83, "magnetic_order": "ferrimagnetic", "kind_of_order_is_decided_in_this_method": false}, "notes_on_the_results": {"notes": ["The remaining notes are on the crystal's structure and ground state.", "The magnetic order is undecided, since the lowest states are too close to rank with confidence.", "The gap depends on the order: in r²SCAN and on the same k-points, another state, with opposed spins and no net moment, has a gap that is 0.06 eV wider.", "In r²SCAN, a gap as narrow as this crystal's is often half the real one, or less."]}, "run_times": {"this_property": ["Our DFT code, r²SCAN single point with density of states (12 atoms, 144 k-points, 968-point k-mesh for the density of states, spin-polarised): 78 s on 16 vCPUs (AMD EPYC)."]}}